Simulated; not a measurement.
{"property": "XPS core-level shifts at a defect", "host": "zinc-blende InP", "formula": "InP", "space_group": "F-43m", "defect": "Be on a site of In next to O on a site of P", "symbol": "Be_In–O_P(+2)", "charge": 2, "series": ["Core-level shifts of Be in zinc-blende InP", "Core-level shifts of O in zinc-blende InP", "Core-level shifts of the host's atoms around a guest on a site of In next to O on a site of P in zinc-blende InP"], "method": "Every value is calculated by DFT, and not measured, in the plane-wave PAW program VASP 6.6.1. The cell has 216 sites, on a lattice from r²SCAN in our DFT code, with one mean-value k-point, a cutoff of 410 eV and the PAW files Be_GW, In, O and P_GW. The start is the lowest state of this charge in an earlier search of many sites, shapes and spins, in r²SCAN and HSE06. Its relaxation is in the meta-GGA r²SCAN, as a closed shell. That state's bonds, charges and core levels are used to choose at most three atoms, within 5.5 Å of the defect. On that structure, r²SCAN, the screened hybrid HSE06 and the GGA PBEsol give each one's binding energy as the difference of two total energies (ΔSCF), without and with a whole core hole. Its electron leaves the cell, the valence electrons relax, and the atoms and the other core electrons are held. The hole has no spin, and there is no spin–orbit coupling. Such an energy holds a constant of the PAW file, so only its shift is given, from a reference in the same supercell. Our own code aligns each cell with the perfect one by its far atoms' core levels, and takes out the potential of a charged defect's images, as Kumagai and Oba's point charges (Phys. Rev. B 89, 195205) in the crystal's calculated static permittivity. Bader charges are from critic2, with the smooth valence density summed in the whole density's basins, so they can differ from all-electron ones. The warm-ups start from neutral atoms' density, which in a charged cell draws a harmless warning from VASP's mixer (BRMIX).", "definitions": "A positive shift is to a higher binding energy. It's that between two peaks of one sample, with one Fermi level, in the limit of few defects. A defect that moves the Fermi level also moves all the peaks together, which isn't counted. A charged defect's own potential is counted, with no screening by free carriers or by a nearby defect of the other sign. The initial-state part is from the Kohn–Sham core level in the ground state, and the screening part is the rest, which is negative where the electrons screen the hole better than at the reference. The final state is the one that an SCF with a closed shell reached, and there are no satellites, widths or intensities. Few atoms lie beside a dilute defect, so a shift doesn't show that its peak could be seen. A small v is a vacancy.", "lab_check": "This method missed its lab check, whose mark was a mean miss of 25%. On 36 shifts of a host's atom with one or two known bonds changed, r²SCAN's mean miss was 0.63 eV, or 56% of the measured shifts' mean size (59% in HSE06 and 52% in PBEsol). Of the 34 that were measured at 0.3 eV or more, it gave 33 the right sign and 1 almost no shift, but it gave the smaller shift of Si–H in silicon the wrong sign. All are lines of O, C, Si, Ge or As, so no metal's line was checked, and none was measured at a lone defect in a bulk crystal. They are of the same bond at a surface, at an interface or in a film, where its strain, screening and charge differ. Our shift was too large in 13 of the 14 where our defect was charged (mostly O–H), and too small in 15 of the 22 where it was neutral. On 6 shifts between two forms of a guest, mostly in heavily doped or implanted samples, r²SCAN's mean miss was 2.55 eV (89%), with every sign right. Most of that miss is from two shifts in SiO₂ between forms of opposite charge, which it made about 2.5 times too large.", "known_error": "In our tests in r²SCAN, a cell about twice as large moved 35 shifts at 16 charged defects by a mean 0.02 eV (1.5% of their mean size) and at most 0.08, and 12 shifts at 6 neutral ones by a mean 0.04 eV (6%) and at most 0.15, at a deep defect in silicon. A cutoff of 600 eV with harder PAW files for the light elements moved 20 shifts by a mean 0.01 eV (0.7%). Like atoms' core levels in the perfect cells differ by up to 0.04 eV, and mostly by under 0.01, so a shift of under 0.1 eV means little. Searching 61 defects again, with three times the random moves, found a lower state at 7 of their 183 stable charges (4%).", "notes": ["With one k-point, atoms that should be alike beside a deep defect in silicon can differ in their places and shifts, and the most shifted of them is the one given. This host's narrow gap probably gives it the same error.", "For Be 1s, r²SCAN's initial-state shifts are rough, and so are its screening parts. The whole shifts aren't affected.", "In our tests on a few gas molecules, the frozen core of this PAW file for P made P 2p shifts about 8% larger than all-electron ΔSCF's in PySCF."], "lines": [{"line": "Be 1s", "atom": "Be1", "which": "the defect's own Be", "neighbours_in_r²SCAN": "1 O at 1.50 Å and 2 P at 2.14 Å", "Bader_charge_in_r²SCAN_e": 1.63, "against": "the line of Be_In(-1) in the same crystal", "shift_eV": {"r²SCAN": 0.93, "HSE06": 0.91, "PBEsol": 0.85}, "agreement_between_methods": "The three methods agree on the sign. They span 0.08 eV, or 9% of their mean size.", "alignment_and_images_included_in_r²SCAN_eV": 0.49, "reference_sites_in_r²SCAN": [{"neighbours": "4 P at 2.25 Å", "Bader_charge_e": 1.57}]}, {"line": "O 1s", "atom": "O2", "which": "the defect's own O", "neighbours_in_r²SCAN": "1 Be at 1.50 Å and 1 P at 1.61 Å", "Bader_charge_in_r²SCAN_e": -1.6, "against": "the line of O_P(+1) in the same crystal", "shift_eV": {"r²SCAN": 0.8, "HSE06": 0.7, "PBEsol": 0.79}, "agreement_between_methods": "The three methods agree on the sign. They span 0.10 eV, or 13% of their mean size.", "parts_in_r²SCAN_eV": {"initial_state": -0.66, "screening": 1.46}, "alignment_and_images_included_in_r²SCAN_eV": 0.15, "reference_sites_in_r²SCAN": [{"neighbours": "4 In at 2.34 Å", "Bader_charge_e": -1.14}]}, {"line": "P 2p", "atom": "P3", "which": "the P whose bonds the defect changes most, or one of several such, which is on or near a site of its own, 1.6 Å from the nearest part of the defect", "neighbours_in_r²SCAN": "1 O at 1.61 Å and 3 In at 2.55 to 2.60 Å", "Bader_charge_in_r²SCAN_e": 0.38, "against": "the line of P in the perfect crystal", "shift_eV": {"r²SCAN": 1.78, "HSE06": 1.76, "PBEsol": 1.65}, "agreement_between_methods": "The three methods agree on the sign. They span 0.13 eV, or 8% of their mean size.", "parts_in_r²SCAN_eV": {"initial_state": 1.49, "screening": 0.29}, "alignment_and_images_included_in_r²SCAN_eV": 0.28, "reference_sites_in_r²SCAN": [{"neighbours": "4 In at 2.56 Å", "Bader_charge_e": -0.82}]}], "structure_in_r²SCAN": {"shape": "One Be lies 0.51 Å from a 4-fold site of In, with 1 O at 1.50 Å and 2 P at 2.14 Å. One O lies between the sites, with 1 Be at 1.50 Å and 1 P at 1.61 Å. A 4-fold site of P is empty, 2.99 Å from the Be and 2.77 Å from the O. Those two atoms are 1.50 Å apart.", "largest_force_eV_per_Å": 0.03, "triplet_above_the_closed_shell_at_this_structure_and_k_point_eV": 1.29, "nearest_and_most_shifted_atoms": {"columns": "atom, x, y and z (Å from the defect's middle), Bader charge (e), and initial-state shift (eV; Be 1s, In 3d, O 1s and P 2p) from its own site in the perfect crystal, or for one of the defect's own atoms from its reference. The initial-state shifts of In are rough here, with the d shell frozen, which has moved them by up to 0.6 eV, or more than their size", "rows": ["Be1 1.127 -0.425 0.425 +1.63 +0.14", "O2 -0.296 -0.748 0.749 -1.60 -0.66", "P3 -0.970 -1.781 1.781 +0.38 +1.49", "P4 2.111 1.050 1.624 -1.12 +0.12", "P5 2.111 -1.624 -1.050 -1.12 +0.12", "In6 -2.609 -0.622 -2.929 +0.77 +1.11", "In7 -2.609 2.930 0.622 +0.77 +1.11", "In8 0.984 2.958 -2.958 +0.76 +1.09", "In9 -2.354 -0.331 3.359 +0.81 +0.23", "In10 -2.354 -3.359 0.331 +0.81 +0.24", "In11 0.651 -3.220 3.220 +0.80 +0.26", "In12 3.623 -3.207 0.291 +0.83 +0.25", "In13 3.623 -0.291 3.207 +0.83 +0.25", "In14 3.660 -0.321 -2.585 +0.83 +0.33", "In15 3.660 2.585 0.321 +0.83 +0.33", "In16 0.700 -3.182 -2.511 +0.84 +0.45", "P17 -3.829 -1.822 -1.120 -0.80 +0.61", "P18 -3.802 1.216 -4.140 -0.81 +0.64", "P19 -3.802 4.140 -1.216 -0.81 +0.64", "P20 -0.864 4.149 -4.149 -0.81 +0.64"]}, "references": {"Be_In(-1)": "One Be lies on a 4-fold site of In, with 4 P at 2.25 Å.", "O_P(+1)": "One O lies on a 4-fold site of P, with 4 In at 2.34 Å."}, "primitive_cell_Å": ["2.9534 -2.9534 0.0000", "-2.9534 0.0000 -2.9533", "2.9534 2.9534 0.0000"], "supercell_matrix": [[-3, -6, -3], [-3, 0, 3], [-3, 0, -3]], "nearest_image_Å": 17.7}, "run_times": ["r²SCAN relaxation in VASP, with core levels and a triplet's single point, 3 runs (216 atoms): 1,380 to 7,714 s each on 16 vCPUs (AMD EPYC, Intel Xeon).", "r²SCAN relaxation of the perfect cell in VASP, with core levels (216 atoms): 463 s on 16 vCPUs (Intel Xeon).", "r²SCAN single point in VASP, and its Bader charges in critic2, 4 runs (216 atoms): 436 to 879 s each on 16 vCPUs (AMD EPYC).", "r²SCAN single points without a core hole and with each, in VASP, from a semilocal warm-up, 4 runs (216 atoms): 1,301 to 2,520 s each on 16 vCPUs (AMD EPYC, Intel Xeon).", "HSE06 single point without a core hole, in VASP, from a semilocal warm-up, 4 runs (216 atoms): 1,694 to 3,259 s each on 16 vCPUs (AMD EPYC, Intel Xeon).", "HSE06 single point with a core hole, in VASP, from a semilocal warm-up, 6 runs (216 atoms): 2,444 to 3,338 s each on 16 vCPUs (AMD EPYC, Intel Xeon).", "PBEsol single points without a core hole and with each, in VASP, from a semilocal warm-up, 4 runs (216 atoms): 555 to 1,303 s each on 16 vCPUs (AMD EPYC).", "PBEsol single point without a core hole, in VASP, from a semilocal warm-up (216 atoms): 196 s on 16 vCPUs (Intel Xeon)."]}